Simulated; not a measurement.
{"formula": "AgGa5S8", "space_group": "P-42m", "property": "Bader charges", "method": {"name": "r²SCAN, with Bader's analysis of the density", "program": "our DFT code", "known_error": "In our tests on over 100 crystals, our DFT code's and VASP's mean charges of an element differed by 0.01 e in the median, and by about 0.3 e at most, in perchlorates, where our DFT code's match a calculation with all the electrons."}, "notes": ["A Bader charge is not an oxidation state: in a salt it's usually smaller, and in an alloy it also counts how the atoms share the space.", "Our own script averages the atoms' charges, and gives any maximum of the density on a bond between two like atoms of a non-metal or metalloid to those atoms.", "The remaining notes are on the crystal's structure and ground state.", "r²SCAN puts Cu's and Ag's filled d levels too high, so such a compound's gap is typically 0.6 to 1.1 eV too narrow, and can close."], "structure": {"cell": {"a": 5.202, "c": 11.288}, "sites": [["Ag", "1a", 0, 0, 0], ["Ga", "1b", 0.5, 0.5, 0.5], ["Ga", "4m", 0, 0.5, 0.2602], ["S", "4n", 0.2391, 0.2391, 0.3892], ["S", "4n", 0.2624, 0.2624, 0.854]], "relaxed_in": "r²SCAN", "starting_structure": "a calculated one, made by putting other elements into a structure from the Materials Project or the Crystallography Open Database and relaxing it with the learned potential PET-OMat"}, "values": {"mean_charges_e": {"Ag": 0.45, "Ga": 1.31, "S": -0.88}, "mean_basin_volumes_Å3": {"Ag": 22.7, "Ga": 12.6, "S": 27.5}}, "ground_state": {"method": "r²SCAN", "program": "our DFT code", "energy_above_hull_meV_per_atom": 6, "magnetic_order": "none"}, "run_times": {"this_property": ["Our DFT code, r²SCAN single point with Bader charges (14 atoms, 128 k-points): 23 s on 4 vCPUs (AMD EPYC)."]}}